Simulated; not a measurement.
{"molecule": "Co(CO)(NO)(PMe3)", "what": "The cross section and rate for the ionisation of carbonyl(nitrosyl)(trimethylphosphine)cobalt by electrons, with its polarisability, in the gas", "formula": "C4H9CoNO2P", "ligands": {"CO": "carbonyl", "NO": "nitrosyl", "PMe3": "trimethylphosphine"}, "about": "Each species is calculated as one molecule in vacuum, in its lowest form found. Molecules are chosen to fill series, and some have never been made.", "series": ["The ions of Co(CO)(NO)L (L neutral), in the gas"], "method": {"structure": "The lowest form found of the neutral, a singlet, from starts that the learned potential OrbMol-v2 proposed. It was relaxed in ωB97X-D3(BJ), in PySCF.", "cross_section": "The binary-encounter-Bethe (BEB) model of Kim and Rudd (Phys. Rev. A 50, 3954), a formula with no fitted constant, on the binding and kinetic energies of Hartree–Fock orbitals from PySCF 2.15.1. Those are in def2-TZVP. The level with the largest share (56%) of the orbital that ωB97X-D3(BJ)'s ion lacks is moved to ωB97M-V's vertical ionisation energy, as is any that lies above that, and the others keep Hartree–Fock's energies, which are often too deep. The rates depend strongly on those levels, so they're rougher than the peak. It's the total over all the ions that a collision gives, but leaves out excitation followed by autoionisation. Orbitals of like energies are listed together. Atoms beyond Ne have that basis uncontracted, and SBKJC core potentials, after Huo and Kim (Chem. Phys. Lett. 319, 576). Ionisation from those cores is left out.", "on_G₀W₀'s_levels": "The same sum, on ωB97X-D3(BJ)'s orbitals in that basis, with their binding energies from PySCF's G₀W₀ (density-fitted, by analytic continuation), and with no level moved. Each estimates a band of the photoelectron spectrum, without spin–orbit coupling, though beyond about 20 eV a real band often breaks up into satellites. Levels that DFT puts deeper than 40 eV only keep DFT's energies, and are marked so. A level's make-up is Löwdin's, in the free atoms' orbitals. Each spin has levels of its own, which only roughly stand for the ion's multiplets.", "dipole_and_polarisability": "ωB97M-V without its VV10 term, in PySCF, with all electrons in x2c-TZVPPall and diffuse functions. The polarisability is the electronic part alone, from the dipole in small static fields."}, "checks_against_measurements": ["On 1 measured peak cross section of a transition metal's compound, BEB on Hartree–Fock's levels is off by 0.30 Å² (2.0%), but that is too few to judge. BEB on G₀W₀'s levels is off by 9.7%.", "The rates, and the cross sections away from the peak, aren't checked.", "On 23 measured first photoelectron bands of transition metals' compounds (mostly closed shells), G₀W₀ is off by a mean of 0.25 eV (2.6%) and at most 0.7 eV, which passes the limit of 5% that was set beforehand. Their deeper levels aren't checked.", "On 16 measured polarisabilities (of hydrides, halides, three metallocenes and OsO4), ωB97M-V is off by a mean of 0.31 Å³ (3.6%), which passes the limit of 6% that was set beforehand, as do its trends. It had no case like this one, so this counts as unchecked."], "doubts": ["Some of these results are doubtful; see the notes after them."], "vertical_ionisation_energy_eV": {"ωB97M-V": 6.75, "PBE0-D3(BJ)": 6.77, "r²SCAN-D4": 6.9, "B2GP-PLYP-D3(BJ)": 7.49}, "Hartree–Fock_orbitals_[binding_eV,kinetic_eV,electrons]": [[8.1, 100.2, 1], [8.9, 108.9, 1], [9.2, 79.8, 1], [10.0, 107.1, 1], [10.1, 54.1, 1], [11.5, 42.1, 1], [12.2, 172.4, 1, "moved to the ionisation energy"], [12.4, 82.0, 1], [12.5, 72.2, 1], [13.0, 81.8, 1], [13.5, 30.0, 1], [13.5, 39.1, 2], [13.6, 48.1, 1], [14.4, 139.0, 1], [15.4, 27.6, 1], [15.4, 33.4, 1], [15.4, 154.0, 2], [15.9, 27.7, 3], [15.9, 34.9, 1], [16.5, 86.0, 1], [16.6, 41.6, 1], [16.7, 25.3, 2], [16.7, 61.7, 1], [16.7, 117.6, 1], [16.8, 68.4, 1], [17.0, 34.3, 1], [17.3, 62.9, 1], [17.4, 53.2, 3], [17.5, 98.5, 1], [18.1, 56.9, 3], [18.7, 123.7, 1], [20.6, 23.6, 1], [20.6, 28.7, 1], [21.4, 75.9, 1], [21.9, 67.0, 1], [21.9, 75.4, 1], [25.8, 73.2, 1], [26.3, 33.6, 4], [28.9, 24.7, 2], [38.0, 72.3, 1], [40.5, 77.1, 3], [75.8, 113.3, 3], [84.1, 115.9, 3], [119.6, 60.0, 1], [126.6, 60.8, 1], [306.9, 436.0, 8], [423.9, 602.0, 2], [560.4, 794.4, 4]], "BEB_cross_section_Å²": {"8 eV": 0.0533, "10 eV": 0.303, "12 eV": 0.794, "15 eV": 1.9, "20 eV": 5.09, "30 eV": 11.0, "50 eV": 16.9, "70 eV": 18.7, "100 eV": 19.1, "200 eV": 16.3, "500 eV": 10.3, "1000 eV": 6.4}, "its_peak": {"eV": 90, "Å²": 19.1}, "BEB_rate_coefficient_for_Maxwellian_electrons_m³_per_s": {"kT = 2 eV": {"value": 4.8e-16, "with_the_methods'_highest_and_lowest_ionisation_energies": [4.2e-16, 4.8e-16]}, "kT = 3 eV": {"value": 3.2e-15, "with_the_methods'_highest_and_lowest_ionisation_energies": [3e-15, 3.2e-15]}, "kT = 5 eV": {"value": 2e-14, "with_the_methods'_highest_and_lowest_ionisation_energies": [1.9e-14, 2e-14]}, "kT = 10 eV": {"value": 1.1e-13, "with_the_methods'_highest_and_lowest_ionisation_energies": [1.1e-13, 1.1e-13]}}, "on_G₀W₀'s_levels": {"G₀W₀_levels_[binding_eV,kinetic_eV,electrons,make-up]": [[7.1, 92.2, 1, "34% N 2p, 31% O 2p"], [7.3, 89.5, 1, "35% N 2p, 32% O 2p"], [7.4, 145.3, 1, "66% Co 3d"], [7.7, 173.2, 1, "83% Co 3d"], [7.8, 155.4, 1, "71% Co 3d"], [7.9, 109.4, 1, "36% Co 3d, 26% P 3p"], [8.3, 161.8, 1, "68% Co 3d"], [8.4, 190.1, 1, "88% Co 3d"], [8.7, 192.0, 1, "90% Co 3d"], [9.3, 181.5, 1, "79% Co 3d"], [10.4, 41.8, 1, "48% P 3p"], [10.9, 104.8, 1, "46% Co 3d, 25% P 3p"], [12.5, 31.2, 4, "60% C 2p"], [13.5, 60.8, 1, "48% O 2p, 41% N 2p"], [13.9, 45.6, 1, "29% O 2p, 25% C 2p"], [14.0, 39.2, 1, "37% C 2p, 24% H 1s"], [14.3, 28.3, 1, "59% C 2p, 39% H 1s"], [14.6, 75.6, 1, "30% O 2p"], [14.7, 28.2, 4, "58% C 2p, 34% H 1s"], [14.7, 55.0, 1, "30% C 2p, 25% C 2s"], [15.2, 45.9, 1, "44% O 2p, 39% C 2p"], [15.3, 54.1, 4, "55% O 2p"], [15.4, 29.0, 2, "55% C 2p, 26% H 1s"], [15.4, 35.6, 2, "47% C 2p, 22% O 2p"], [15.5, 41.1, 1, "41% C 2p, 37% O 2p"], [15.5, 50.2, 1, "32% C 2p, 20% O 2p"], [15.8, 33.9, 1, "43% C 2p, 22% H 1s"], [15.8, 42.9, 1, "34% C 2p, 20% O 2p"], [16.1, 63.5, 1, "39% O 2p"], [18.4, 54.7, 1, "35% O 2p"], [18.4, 62.3, 1, "41% O 2p"], [18.5, 32.6, 1, "31% C 2p, 22% P 3s"], [18.6, 37.7, 1, "26% C 2p"], [19.6, 73.3, 1, "37% N 2s, 21% O 2s"], [21.3, 75.0, 1, "40% N 2s, 22% O 2s"], [23.1, 34.4, 4, "52% C 2s, 36% H 1s"], [24.9, 24.3, 2, "41% C 2s, 24% P 3s"], [33.4, 74.8, 1, "48% O 2s, 26% N 2s"], [34.3, 77.9, 3, "55% O 2s"], [66.6, 113.7, 3, "99% Co 3p", "DFT's"], [69.1, 114.8, 3, "99% Co 3p", "DFT's"], [104.7, 59.9, 1, "97% Co 3s", "DFT's"], [107.1, 60.3, 1, "97% Co 3s", "DFT's"], [280.6, 435.5, 8, "99% C 1s", "DFT's"], [394.0, 601.5, 2, "100% N 1s", "DFT's"], [524.3, 793.7, 4, "100% O 1s", "DFT's"]], "BEB_cross_section_Å²": {"8 eV": 0.149, "10 eV": 0.866, "12 eV": 1.71, "15 eV": 3.41, "20 eV": 8.1, "30 eV": 15.3, "50 eV": 21.7, "70 eV": 23.6, "100 eV": 23.6, "200 eV": 19.8, "500 eV": 12.3, "1000 eV": 7.66}, "its_peak": {"eV": 84, "Å²": 23.8}, "BEB_rate_coefficient_for_Maxwellian_electrons_m³_per_s": {"kT = 2 eV": 1e-15, "kT = 3 eV": 6e-15, "kT = 5 eV": 3.2e-14, "kT = 10 eV": 1.6e-13}, "agreement": "Its first level, at 7.08 eV, is 5% above ωB97M-V's vertical ionisation energy. Its peak is 24% above that on Hartree–Fock's levels, and its rate at kT = 3 eV is 87% above theirs."}, "in_ωB97M-V": {"dipole_moment_D": 5.94, "mean_polarisability_Å³": 19.0}, "atoms_in_ωB97X-D3(BJ)_Å": "Co 0.000 0.000 0.000; C -0.913 0.181 -1.547; O -1.408 0.336 -2.569; N 0.651 1.276 0.940; O 1.163 2.163 1.528; C 2.520 -2.137 0.996; P 1.144 -1.923 -0.178; C 0.231 -3.494 -0.009; C 1.966 -2.117 -1.792; H 3.198 -1.275 0.910; H 2.122 -2.150 2.021; H 3.080 -3.066 0.808; H -0.567 -3.536 -0.764; H 0.897 -4.361 -0.137; H -0.235 -3.545 0.986; H 2.557 -3.045 -1.837; H 1.207 -2.128 -2.588; H 2.628 -1.256 -1.964", "notes_on_the_results": {"doubts": ["In ωB97M-V, Co(CO)(NO)(PMe3) is a mixture of spins (⟨S²⟩ is 1.27, against 0.00 for a pure singlet), and no energy is corrected for that.", "In ωB97M-V, Co(CO)(NO)(PMe3)⁺ at the neutral's structure is a mixture of spins (⟨S²⟩ is 1.42, against 0.75 for a pure doublet), and no energy is corrected for that.", "In B2GP-PLYP-D3(BJ), Co(CO)(NO)(PMe3)⁺ at the neutral's structure slid away from the electronic state that it started in."]}, "run_times": ["ωB97X-D3(BJ) relaxations of a neutral species, with its vibrations, and its single points in four functionals and with spin–orbit coupling, and its ions at that structure, its Hartree–Fock orbitals and its dipole in small fields, in PySCF (18 atoms): 3,176 s on 8 vCPUs (Intel Xeon).", "ωB97X-D3(BJ) single points of a neutral and its cation, with the neutral's Hartree–Fock orbitals and G0W0 levels, in PySCF (18 atoms): 951 s on 8 vCPUs (AMD EPYC)."]}